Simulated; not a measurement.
{"subject": "A step of wet etching: the Si–O bond of Si(OSiH₃)₂(OH)–OH, attacked in water by HO₂⁻, keeping its O–O bond, with 3 further water molecules", "context": "The cluster is a free molecule that stands for one site of SiO₂, with no lattice to hold it. The etchant is met in the SC-1 clean. Clusters and etchants are crossed systematically, so this needn't be a workable etch, and one step's rate isn't a film's etch rate.", "cluster_smiles": "O[Si:1](O[SiH3])(O[SiH3])[OH:2]", "etchant_smiles": "[O-:3]O", "numbered_atoms": "1 is the centre, 2 leaves it, and 3 or an atom like it attacks. Protons on N, O, S and halogens are free to move, so the names are of the starting forms.", "total_charge": -1, "method": {"search": "A learned potential (OrbMol-v2), with a correction for the solvent that we fitted to DFT, searched at random for the complexes, intermediates and saddles, with protons passing directly or by way of the other molecules. It kept only paths on which the named etchant breaks the named bond, though a water may bind the centre too, and which leave the cluster's other bonds whole. So an attack by another of the molecules, on another bond or on a capping group may be faster. Most of that search ran on a quicker network that we taught to copy the potential, which then refined the lowest. All structures are closed shells, so no path by way of radicals, or of the solid's own electrons and holes, was searched.", "structures_and_vibrations": "B3LYP-D4 in PySCF, in a C-PCM continuum of water with SMD's radii (but at least 2 Å for metals), then converged the lowest candidates, followed each saddle downhill to both its ends by relaxations in short steps, and gave the vibrations, by differences of its forces. Its basis is def2-SVP on H to F, and def2-TZVP on heavier atoms without the main groups' f functions, with diffuse functions on N, chalcogens and halogens. Every structure, vibration and energy here is from DFT or beyond. ", "energies": "Final energies are single points by PySCF, in the def2-TZVPD basis with density fitting, in SMD's continuum of water at 25 °C, with SMD18's radii for Br and I and at least 2 Å for each metal. Elements past Kr have def2's scalar-relativistic core potentials, and there is no other relativity, no spin–orbit coupling and no counterpoise correction. The second continuum is C-PCM, with 1.2 times the van der Waals radii (1.32 Å for H, and at least 2.4 Å for metals) and no surface tensions. The values in a vacuum are on the same structures. There most ions with two or more negative charges don't bind their last electrons, which only the basis holds in. CCSD(T) is a composite estimate of its basis limit in a vacuum, with ωB97M-V's solvation energy added: Hartree–Fock in quadruple zeta, MP2's correlation extrapolated from triple and quadruple zeta (both by PySCF), and Psi4's DLPNO-CCSD(T) less its local MP2 in triple zeta, with its normal cut-offs, but for a tight one on pairs and looser ones on triples. The bases are jun-cc-pV(n+d)Z for H, B to F and Al to Cl, cc-pwCVnZ for the d block, and aug-cc-pwCVnZ less its highest diffuse shell for the heavier p block, with core potentials from Cu on. The d block's outer cores and the heavier p block's d shells are correlated, and other cores are frozen. On 14 small reactions of ours, the local approximation was 0.014 eV (0.6% of their mean size) from canonical CCSD(T) on average, and at most 0.04 eV (3%), and bound every complex a little too weakly.", "charges_and_bond_orders": "Charges, Wiberg's bond orders (both in intrinsic atomic orbitals) and frontier levels are ωB97M-V's in SMD. Atoms are numbered by their lines in that point's own structure, and angles are in degrees.", "free_energies": "A free energy adds to each method's energy the zero-point and thermal terms of a rigid rotor and harmonic oscillator, with Grimme's free-rotor entropy for soft modes, at 1 mol/L. Each state is the lowest arrangement that was found for it, with no symmetry number or entropy of conformers, so values are for one bond. Changes of conformer and of hydrogen bonds, the moves of protons away from an intermediate's centre or within the reactants' and products' complexes, and a metal's uptake of water are all taken to be fast.", "barriers_and_rates": "The barrier is the largest rise in free energy along the path, from the separate reactants, their complex, or any intermediate that is reached before that rise's top. B3LYP-D4, with estimated thermal terms, judges which minima off the path are so reached. But where such a minimum seemed deep enough to raise the barrier, and its way in lay within about 30 kJ/mol of that top, ωB97M-V at 25 °C settles it for all methods. Every method's barrier is along the path that is lowest by ωB97M-V, which needn't be its own lowest. Rates are Eyring's, with no tunnelling or recrossing. The continuum is that of pure water at 25 °C at every temperature, which is a rough stand-in for a hot or concentrated bath, and its own entropy is counted in the energy. Bringing molecules together costs a gas's entropy here, so a barrier from the separate reactants probably grows too fast with temperature, by roughly 15 kJ/mol in 100 K, and these rates give no reliable activation energy."}, "known_errors": "These calculations missed their check against measurements, in every method. On 31 measured rates of molecules in water, ωB97M-V's barriers are 13 kJ/mol (17%) off on average, which is over a hundredfold in rate. It orders 49 of 53 clearly different pairs of molecules' rates rightly, but its differences are about as far off as the measured ones are large. Against 19 etch rates of Si, Ge and their compounds, each taken as one site's barrier, it's 27 kJ/mol (30%) off, and orders only 16 of 21 clear pairs rightly, so it doesn't predict selectivities. Its 22 activation energies are 30 kJ/mol (51%) too low on average. No molecule tested an oxidation, fluoride's attack on Si, or any bond of Si or Ge but Si–O, and nothing tested HfO₂, ZrO₂, a low-k film or any III–V compound but AlN. For Si–O bonds, ωB97M-V's barriers are 13 kJ/mol (19%) too high on average for four methylsiloxanes with H₃O⁺ and OH⁻, but 30 (30%) too low against six etch rates of silica. In our own tests, three new searches in place of the one, with an earlier and less thorough way of following them up, moved 102 barriers by 4 kJ/mol (6%) on average, 13 of them by over 10, and by at most 26. Converging and vibrating the structures again in a triple-zeta basis on every atom moved 21 smaller cases' barriers by 1.2 kJ/mol (1.4%) on average, and by at most 4. The forces leave out the grid's response. Adding it, on a finer grid, moved 34 structures' free energies by 0.3 kJ/mol on average (0.4% of a typical barrier), and by at most 3.", "separate_reactants": {"about": "The zero of every level is the cluster alone at 1 mol/L, and the etchant together with its waters at 1 mol/L, each in the continuum. The etchant's waters are arranged as in a further search, for forms with fewer hydrogen bonds, whose softer vibrations lower the free energy. ", "cluster": {"centre": "Si2", "centre's_charge": 1.96, "centre's_neighbours": [{"atoms": "Si2–O3", "group": "OH, which leaves", "length_ang": 1.636, "bond_order": 0.75, "charge": -0.91, "hydrogen_bonds_accepted": 0}, {"atoms": "Si2–O1", "group": "OH", "length_ang": 1.633, "bond_order": 0.76, "charge": -0.91, "hydrogen_bonds_accepted": 0, "angle_from_the_leaving_atom": 113}, {"atoms": "Si2–O4", "group": "O(Si)", "length_ang": 1.619, "bond_order": 0.72, "charge": -1.02, "hydrogen_bonds_accepted": 0, "angle_from_the_leaving_atom": 106}, {"atoms": "Si2–O6", "group": "O(Si)", "length_ang": 1.619, "bond_order": 0.73, "charge": -1.02, "hydrogen_bonds_accepted": 0, "angle_from_the_leaving_atom": 112}], "highest_filled_eV": -11.099, "lowest_empty_eV": 0.637, "imaginary_modes_counted_as_real_per_cm": ["16i"]}, "etchant_with_its_waters": {"molecules": "HO₂⁻ + 3 H₂O", "highest_filled_eV": -8.871, "imaginary_modes_counted_as_real_per_cm": ["54i"]}}, "mechanism": "associative: the centre takes a new group, and the bond breaks afterwards", "lowest_path_found": [{"point": "the reactants' complex", "molecules": "Si₃H₇O₄⁻ + H₂O₂ + 3 H₂O", "free_energy_at_25_C_kJ_per_mol": {"ωB97M-V": -4.4, "PBE0-D3(BJ)": -9.3, "r²SCAN-D4": -11.9, "LC-ωPBE-D3(BJ)": -2.0, "ωB97M-V in C-PCM": -9.3}, "energy_without_thermal_terms_by_ωB97M-V_kJ_per_mol": -85.8, "centre": "Si2", "centre's_charge": 1.88, "centre's_neighbours": [{"atoms": "Si2–O7", "group": "O, which leaves", "length_ang": 1.592, "bond_order": 0.91, "charge": -1.04, "hydrogen_bonds_accepted": 3}, {"atoms": "Si2–O1", "group": "OH", "length_ang": 1.65, "bond_order": 0.73, "charge": -0.94, "hydrogen_bonds_accepted": 0, "angle_from_the_leaving_atom": 112}, {"atoms": "Si2–O3", "group": "O(Si)", "length_ang": 1.644, "bond_order": 0.69, "charge": -1.02, "hydrogen_bonds_accepted": 0, "angle_from_the_leaving_atom": 113}, {"atoms": "Si2–O5", "group": "O(Si)", "length_ang": 1.649, "bond_order": 0.67, "charge": -1.02, "hydrogen_bonds_accepted": 0, "angle_from_the_leaving_atom": 112}], "imaginary_modes_counted_as_real_per_cm": ["83i"]}, {"point": "saddle 1", "what": "Between the two ends of its descents, Si2–O8 forms.", "unstable_mode_per_cm": "116i", "that_mode_mostly_changes": ["Si2–O8"], "free_energy_at_25_C_kJ_per_mol": {"ωB97M-V": 42.0, "PBE0-D3(BJ)": 46.4, "r²SCAN-D4": 35.7, "LC-ωPBE-D3(BJ)": 51.2, "ωB97M-V in C-PCM": 34.7}, "energy_without_thermal_terms_by_ωB97M-V_kJ_per_mol": -43.4, "centre": "Si2", "centre's_charge": 1.89, "centre's_neighbours": [{"atoms": "Si2–O7", "group": "OH, which leaves", "length_ang": 1.628, "bond_order": 0.78, "charge": -0.92, "hydrogen_bonds_accepted": 0}, {"atoms": "Si2–O1", "group": "OH", "length_ang": 1.646, "bond_order": 0.74, "charge": -0.91, "hydrogen_bonds_accepted": 0, "angle_from_the_leaving_atom": 118}, {"atoms": "Si2–O3", "group": "O(Si)", "length_ang": 1.653, "bond_order": 0.67, "charge": -1.01, "hydrogen_bonds_accepted": 1, "angle_from_the_leaving_atom": 117}, {"atoms": "Si2–O5", "group": "O(Si)", "length_ang": 1.661, "bond_order": 0.65, "charge": -1.03, "hydrogen_bonds_accepted": 0, "angle_from_the_leaving_atom": 101}, {"atoms": "Si2–O8", "group": "O(O)", "length_ang": 2.476, "bond_order": 0.16, "charge": -0.54, "hydrogen_bonds_accepted": 2, "angle_from_the_leaving_atom": 83}]}, {"point": "intermediate 1", "what": "an adduct", "molecules": "Si₃H₉O₆⁻ + 3 H₂O", "free_energy_at_25_C_kJ_per_mol": {"ωB97M-V": 17.4, "PBE0-D3(BJ)": 25.0, "r²SCAN-D4": 16.1, "LC-ωPBE-D3(BJ)": 25.7, "ωB97M-V in C-PCM": 10.4}, "energy_without_thermal_terms_by_ωB97M-V_kJ_per_mol": -75.3, "centre": "Si2", "centre's_charge": 1.85, "centre's_neighbours": [{"atoms": "Si2–O7", "group": "OH, which leaves", "length_ang": 1.701, "bond_order": 0.64, "charge": -0.86, "hydrogen_bonds_accepted": 2}, {"atoms": "Si2–O1", "group": "OH", "length_ang": 1.676, "bond_order": 0.71, "charge": -0.91, "hydrogen_bonds_accepted": 0, "angle_from_the_leaving_atom": 119}, {"atoms": "Si2–O3", "group": "O(Si)", "length_ang": 1.744, "bond_order": 0.55, "charge": -1.03, "hydrogen_bonds_accepted": 0, "angle_from_the_leaving_atom": 92}, {"atoms": "Si2–O5", "group": "O(Si)", "length_ang": 1.676, "bond_order": 0.65, "charge": -1.02, "hydrogen_bonds_accepted": 0, "angle_from_the_leaving_atom": 116}, {"atoms": "Si2–O8", "group": "O(O)", "length_ang": 1.833, "bond_order": 0.49, "charge": -0.54, "hydrogen_bonds_accepted": 1, "angle_from_the_leaving_atom": 90}]}, {"point": "saddle 2", "what": "Between the two ends of its descents, H21 moves from O9 to O7.", "unstable_mode_per_cm": "263i", "that_mode_mostly_changes": ["O9–H21", "O7–H21"], "free_energy_at_25_C_kJ_per_mol": {"ωB97M-V": 52.9, "PBE0-D3(BJ)": 54.5, "r²SCAN-D4": 43.0, "LC-ωPBE-D3(BJ)": 55.3, "ωB97M-V in C-PCM": 50.6}, "energy_without_thermal_terms_by_ωB97M-V_kJ_per_mol": -17.0, "note": "By ωB97M-V, with the thermal terms, it lies under a neighbouring minimum, and so is no barrier from that side.", "centre": "Si2", "centre's_charge": 1.86, "centre's_neighbours": [{"atoms": "Si2–O7", "group": "OH₂, which leaves", "length_ang": 1.94, "bond_order": 0.39, "charge": -0.76, "hydrogen_bonds_accepted": 0}, {"atoms": "Si2–O1", "group": "OH", "length_ang": 1.663, "bond_order": 0.72, "charge": -0.91, "hydrogen_bonds_accepted": 0, "angle_from_the_leaving_atom": 88}, {"atoms": "Si2–O3", "group": "O(Si)", "length_ang": 1.665, "bond_order": 0.67, "charge": -1.03, "hydrogen_bonds_accepted": 0, "angle_from_the_leaving_atom": 87}, {"atoms": "Si2–O5", "group": "O(Si)", "length_ang": 1.704, "bond_order": 0.59, "charge": -1.02, "hydrogen_bonds_accepted": 0, "angle_from_the_leaving_atom": 175}, {"atoms": "Si2–O8", "group": "O(O)", "length_ang": 1.708, "bond_order": 0.66, "charge": -0.58, "hydrogen_bonds_accepted": 0, "angle_from_the_leaving_atom": 86}], "other_changing_bonds": [{"atoms": "O7–H21", "length_ang": 1.111, "bond_order": 0.52}, {"atoms": "O9–H21", "length_ang": 1.317, "bond_order": 0.32}], "other_imaginary_modes_counted_as_real_per_cm": ["56i"]}, {"point": "intermediate 2", "what": "an adduct", "molecules": "Si₃H₉O₆⁻ + 3 H₂O", "free_energy_at_25_C_kJ_per_mol": {"ωB97M-V": 57.5, "PBE0-D3(BJ)": 60.1, "r²SCAN-D4": 49.5, "LC-ωPBE-D3(BJ)": 61.0, "ωB97M-V in C-PCM": 55.7}, "energy_without_thermal_terms_by_ωB97M-V_kJ_per_mol": -15.8, "centre": "Si2", "centre's_charge": 1.86, "centre's_neighbours": [{"atoms": "Si2–O7", "group": "OH₂, which leaves", "length_ang": 2.023, "bond_order": 0.34, "charge": -0.74, "hydrogen_bonds_accepted": 0}, {"atoms": "Si2–O1", "group": "OH", "length_ang": 1.658, "bond_order": 0.73, "charge": -0.91, "hydrogen_bonds_accepted": 0, "angle_from_the_leaving_atom": 86}, {"atoms": "Si2–O3", "group": "O(Si)", "length_ang": 1.659, "bond_order": 0.67, "charge": -1.02, "hydrogen_bonds_accepted": 0, "angle_from_the_leaving_atom": 85}, {"atoms": "Si2–O5", "group": "O(Si)", "length_ang": 1.693, "bond_order": 0.6, "charge": -1.02, "hydrogen_bonds_accepted": 0, "angle_from_the_leaving_atom": 176}, {"atoms": "Si2–O8", "group": "O(O)", "length_ang": 1.694, "bond_order": 0.69, "charge": -0.59, "hydrogen_bonds_accepted": 0, "angle_from_the_leaving_atom": 85}], "imaginary_modes_counted_as_real_per_cm": ["36i"]}, {"point": "saddle 3", "what": "Between the two ends of its descents, Si2–O7 breaks.", "unstable_mode_per_cm": "102i", "that_mode_mostly_changes": ["Si2–O7"], "free_energy_at_25_C_kJ_per_mol": {"ωB97M-V": 62.3, "PBE0-D3(BJ)": 66.2, "r²SCAN-D4": 56.1, "LC-ωPBE-D3(BJ)": 67.6, "ωB97M-V in C-PCM": 59.9}, "energy_without_thermal_terms_by_ωB97M-V_kJ_per_mol": -12.2, "centre": "Si2", "centre's_charge": 1.87, "centre's_neighbours": [{"atoms": "Si2–O7", "group": "OH₂, which leaves", "length_ang": 2.19, "bond_order": 0.25, "charge": -0.75, "hydrogen_bonds_accepted": 0}, {"atoms": "Si2–O1", "group": "OH", "length_ang": 1.65, "bond_order": 0.74, "charge": -0.91, "hydrogen_bonds_accepted": 0, "angle_from_the_leaving_atom": 83}, {"atoms": "Si2–O3", "group": "O(Si)", "length_ang": 1.648, "bond_order": 0.69, "charge": -1.02, "hydrogen_bonds_accepted": 0, "angle_from_the_leaving_atom": 83}, {"atoms": "Si2–O5", "group": "O(Si)", "length_ang": 1.676, "bond_order": 0.63, "charge": -1.02, "hydrogen_bonds_accepted": 0, "angle_from_the_leaving_atom": 177}, {"atoms": "Si2–O8", "group": "O(O)", "length_ang": 1.68, "bond_order": 0.71, "charge": -0.59, "hydrogen_bonds_accepted": 0, "angle_from_the_leaving_atom": 84}], "other_imaginary_modes_counted_as_real_per_cm": ["31i"]}, {"point": "the products' complex", "molecules": "Si₃H₇O₅⁻ + 4 H₂O", "free_energy_at_25_C_kJ_per_mol": {"ωB97M-V": 9.5, "PBE0-D3(BJ)": 8.1, "r²SCAN-D4": 3.8, "LC-ωPBE-D3(BJ)": 14.2, "ωB97M-V in C-PCM": 6.1}, "energy_without_thermal_terms_by_ωB97M-V_kJ_per_mol": -64.0, "centre": "Si2", "centre's_charge": 1.88, "centre's_neighbours": [{"atoms": "Si2–O7", "group": "OH₂, which leaves", "length_ang": 3.684, "bond_order": 0, "charge": -0.86, "hydrogen_bonds_accepted": 0}, {"atoms": "Si2–O1", "group": "O", "length_ang": 1.578, "bond_order": 0.96, "charge": -1.04, "hydrogen_bonds_accepted": 3}, {"atoms": "Si2–O3", "group": "O(Si)", "length_ang": 1.641, "bond_order": 0.69, "charge": -1.02, "hydrogen_bonds_accepted": 0}, {"atoms": "Si2–O5", "group": "O(Si)", "length_ang": 1.636, "bond_order": 0.7, "charge": -1.02, "hydrogen_bonds_accepted": 0}, {"atoms": "Si2–O8", "group": "O(O)", "length_ang": 1.691, "bond_order": 0.63, "charge": -0.58, "hydrogen_bonds_accepted": 0}]}], "barrier": {"at_25_C_kJ_per_mol": {"ωB97M-V": 66.7, "PBE0-D3(BJ)": 75.5, "r²SCAN-D4": 68.0, "LC-ωPBE-D3(BJ)": 69.6, "ωB97M-V in C-PCM": 69.2}, "range_over_the_methods_kJ_per_mol": 8.8, "that_range_as_percent_of_ωB97M-V's_barrier": 13, "by_ωB97M-V_it_runs": "from the reactants' complex to saddle 3", "its_parts_by_ωB97M-V_kJ_per_mol": {"energy_in_a_vacuum": 79.6, "the_continuum": -6.0, "zero_point_energy": -6.3, "thermal_enthalpy": 0.9, "minus_T_times_entropy": -1.5}, "the_same_rise_by_the_structures'_B3LYP-D4_kJ_per_mol": 81.1}, "rates": [{"celsius": 25, "barrier_by_ωB97M-V_kJ_per_mol": 66.7, "log10_of_the_rate_per_second_with_1_mol_per_L_of_etchant": {"ωB97M-V": 1.1, "PBE0-D3(BJ)": -0.4, "r²SCAN-D4": 0.9, "LC-ωPBE-D3(BJ)": 0.6, "ωB97M-V in C-PCM": 0.7}, "log10_of_the_dilute_rate_constant_from_the_separate_reactants_by_ωB97M-V_L_per_mol_s": 1.9}, {"celsius": 80, "barrier_by_ωB97M-V_kJ_per_mol": 74.2, "log10_of_the_rate_per_second_with_1_mol_per_L_of_etchant": {"ωB97M-V": 1.9, "PBE0-D3(BJ)": 1.3, "r²SCAN-D4": 2.8, "LC-ωPBE-D3(BJ)": 1.1, "ωB97M-V in C-PCM": 2.2}}], "another_path": {"mechanism": "associative: the centre takes a new group, and the bond breaks afterwards", "points": ["the reactants' complex", "saddle 1", "intermediate 1", {"point": "saddle 4", "what": "Between the two ends of its descents, Si2–O7 breaks and H21 moves from O9 to O7.", "unstable_mode_per_cm": "72i", "that_mode_mostly_changes": ["Si2–O7", "O9–H21"], "free_energy_at_25_C_kJ_per_mol": {"ωB97M-V": 67.3, "PBE0-D3(BJ)": 68.3, "r²SCAN-D4": 57.6, "LC-ωPBE-D3(BJ)": 74.3, "ωB97M-V in C-PCM": 61.7}, "energy_without_thermal_terms_by_ωB97M-V_kJ_per_mol": -18.7, "centre": "Si2", "centre's_charge": 1.85, "centre's_neighbours": [{"atoms": "Si2–O7", "group": "OH₂, which leaves", "length_ang": 2.089, "bond_order": 0.31, "charge": -0.75, "hydrogen_bonds_accepted": 0}, {"atoms": "Si2–O1", "group": "OH", "length_ang": 1.653, "bond_order": 0.74, "charge": -0.92, "hydrogen_bonds_accepted": 0, "angle_from_the_leaving_atom": 88}, {"atoms": "Si2–O3", "group": "O(Si)", "length_ang": 1.656, "bond_order": 0.67, "charge": -1.02, "hydrogen_bonds_accepted": 0, "angle_from_the_leaving_atom": 84}, {"atoms": "Si2–O5", "group": "O(Si)", "length_ang": 1.691, "bond_order": 0.61, "charge": -1.03, "hydrogen_bonds_accepted": 0, "angle_from_the_leaving_atom": 176}, {"atoms": "Si2–O8", "group": "O(O)", "length_ang": 1.695, "bond_order": 0.7, "charge": -0.6, "hydrogen_bonds_accepted": 0, "angle_from_the_leaving_atom": 85}], "other_changing_bonds": [{"atoms": "O7–H21", "length_ang": 1.049, "bond_order": 0.61}, {"atoms": "O9–H21", "length_ang": 1.437, "bond_order": 0.24}]}, "the products' complex"], "barrier_at_25_C_kJ_per_mol": {"ωB97M-V": 71.7, "PBE0-D3(BJ)": 77.6, "r²SCAN-D4": 69.5, "LC-ωPBE-D3(BJ)": 76.3, "ωB97M-V in C-PCM": 70.9}}, "net_reaction": {"about": "That bond's reaction with the neutral reagent, between separate molecules in the continuum with no explicit water, each at 1 mol/L but for water, which is pure. Against eight measured equilibria, ωB97M-V's net reactions are 28 kJ/mol (109%) too favourable for the four in which HF replaces a borate's OH, and 6 (47%) off on average for the rest.", "smiles": "OO + O[Si](O)(O[SiH3])O[SiH3] >> O + OO[Si](O)(O[SiH3])O[SiH3]", "free_energy_at_25_C_kJ_per_mol": {"ωB97M-V": 25.1, "PBE0-D3(BJ)": 27.1, "r²SCAN-D4": 23.4, "LC-ωPBE-D3(BJ)": 27.7, "CCSD(T)": 24.0, "ωB97M-V in C-PCM": 24.3}, "energy_without_thermal_terms_by_ωB97M-V_kJ_per_mol": 10.8}, "other_saddles_or_held_points": {"about": "These are the structures' own B3LYP-D4 energies, with no thermal terms, above the reactants' complex. None is on the paths above.", "list": [{"between": ["the products' complex", "an adduct"], "is_a_saddle": true, "energy_kJ_per_mol": 96.6, "changing_bonds_ang": ["Si–O 2.20"]}, {"between": ["intermediate 1", "an adduct"], "is_a_saddle": true, "energy_kJ_per_mol": 111.4, "changing_bonds_ang": ["O–H 1.03", "O–H 1.04", "O–H 1.49", "O–H 1.14", "O–H 1.29", "O–H 1.55"]}]}, "starts_in_the_search": 8459, "series": ["Si–OH, with OH or OSiH₃ on the centre, in which what changes is the number of OSiH₃ groups on the centre", "Si(OSiH₃)₂(OH)–OH with each etchant"], "structures_ang": {"the separate cluster": ["O -2.441 0.734 0.450", "Si -0.810 0.674 0.385", "O -0.113 2.071 0.872", "O -0.294 0.429 -1.129", "Si 0.935 0.482 -2.228", "O -0.396 -0.566 1.340", "Si 0.429 -1.984 1.510", "H -2.897 1.464 0.005", "H -0.295 2.407 1.763", "H 0.892 1.777 -2.947", "H 2.237 0.339 -1.533", "H 0.745 -0.633 -3.183", "H 1.373 -1.848 2.644", "H 1.174 -2.278 0.263", "H -0.540 -3.069 1.789"], "the reactants' complex": ["O 0.708 1.099 -1.766", "Si 0.438 -0.250 -0.856", "O 1.079 -1.505 -1.702", "Si 0.712 -3.015 -2.236", "O -1.183 -0.552 -0.835", "Si -2.690 0.076 -0.694", "O 1.045 -0.110 0.609", "O 1.261 3.002 0.173", "O 2.086 2.228 1.072", "O -1.012 3.015 1.582", "O -0.654 0.503 2.541", "O 2.314 -2.249 1.584", "H 0.908 1.896 -1.222", "H 0.208 -3.856 -1.121", "H 1.949 -3.617 -2.786", "H -0.322 -2.954 -3.299", "H -3.530 -0.429 -1.806", "H -2.648 1.560 -0.744", "H -3.287 -0.347 0.596", "H -0.034 0.192 1.814", "H 1.740 1.282 0.920", "H -0.986 2.093 1.952", "H -1.768 3.021 0.975", "H -1.406 -0.107 2.522", "H 0.398 3.084 0.679", "H 2.824 -2.610 0.844", "H 1.850 -1.451 1.203"], "saddle 1": ["O 1.929 -0.814 -0.698", "Si 0.648 0.220 -0.719", "O 0.739 1.439 0.394", "Si 0.891 3.082 0.286", "O 0.951 1.056 -2.122", "Si 0.249 1.390 -3.564", "O -0.833 -0.384 -1.024", "O 0.343 -0.982 1.424", "O 1.276 -0.393 2.379", "O -2.013 -0.489 2.375", "O 0.113 -3.573 1.259", "O -2.228 -2.342 0.284", "H 1.886 -1.382 0.090", "H 2.213 3.452 -0.272", "H -0.180 3.649 -0.569", "H 0.767 3.616 1.662", "H 0.010 0.147 -4.342", "H 1.169 2.269 -4.325", "H -1.045 2.091 -3.374", "H -1.265 -1.097 -0.490", "H 1.321 0.521 2.037", "H -1.066 -0.618 2.022", "H -2.278 0.393 2.075", "H 0.311 -2.597 1.423", "H -0.017 -3.960 2.137", "H -1.503 -2.933 0.591", "H -2.390 -1.760 1.060"], "intermediate 1": ["O 0.557 -0.683 2.173", "Si 0.044 -0.350 0.612", "O -1.569 -0.905 0.979", "Si -2.295 -1.649 2.230", "O 0.184 -1.406 -0.681", "Si -0.925 -2.381 -1.404", "O -0.515 1.213 0.243", "O 1.737 0.147 0.116", "O 2.440 0.959 1.090", "O 1.231 3.282 0.318", "O -0.339 1.651 -2.586", "O 2.360 0.888 -2.384", "H 1.451 -0.347 2.346", "H -3.686 -1.985 1.825", "H -1.614 -2.915 2.615", "H -2.370 -0.784 3.439", "H -2.101 -1.624 -1.899", "H -0.245 -3.000 -2.570", "H -1.387 -3.470 -0.509", "H -1.450 1.329 0.468", "H 2.134 1.878 0.875", "H 0.461 2.663 0.272", "H 1.033 3.881 1.052", "H -0.506 1.539 -1.629", "H 0.608 1.401 -2.666", "H 2.169 0.586 -1.455", "H 2.591 0.081 -2.867"], "saddle 2": ["O -1.651 -1.136 1.902", "Si -1.030 -0.554 0.473", "O -1.808 -0.969 -0.939", "Si -2.915 -0.173 -1.865", "O -1.760 0.975 0.642", "Si -1.321 2.547 0.612", "O -0.048 -2.218 0.293", "O 0.499 0.204 0.406", "O 1.674 -0.637 0.182", "O 3.633 1.262 -0.098", "O 2.485 -0.746 2.784", "O 1.596 -0.542 -2.569", "H -1.400 -2.049 2.099", "H -3.193 -1.039 -3.036", "H -4.180 0.053 -1.124", "H -2.390 1.128 -2.345", "H -0.452 2.903 1.764", "H -2.560 3.363 0.694", "H -0.611 2.909 -0.642", "H -0.254 -2.679 -0.535", "H 0.948 -1.737 0.189", "H 3.837 1.545 0.805", "H 2.932 0.575 0.011", "H 2.245 -0.727 1.823", "H 3.408 -1.038 2.801", "H 0.648 -0.641 -2.742", "H 1.670 -0.577 -1.584"], "intermediate 2": ["O -1.581 -1.167 1.916", "Si -0.970 -0.525 0.515", "O -1.748 -0.898 -0.902", "Si -2.831 -0.074 -1.832", "O -1.651 1.008 0.745", "Si -1.156 2.566 0.764", "O -0.035 -2.302 0.265", "O 0.584 0.146 0.450", "O 1.745 -0.705 0.190", "O 3.691 1.171 0.025", "O 2.456 -1.054 2.783", "O 1.625 -0.562 -2.526", "H -1.356 -2.096 2.064", "H -3.106 -0.917 -3.019", "H -4.100 0.160 -1.100", "H -2.278 1.227 -2.280", "H -0.254 2.843 1.912", "H -2.364 3.418 0.900", "H -0.456 2.944 -0.490", "H -0.271 -2.710 -0.583", "H 0.926 -1.902 0.165", "H 3.607 1.551 -0.862", "H 2.978 0.483 0.070", "H 2.227 -0.928 1.824", "H 1.935 -0.382 3.246", "H 0.678 -0.671 -2.699", "H 1.704 -0.622 -1.539"], "saddle 3": ["O -1.669 -1.139 1.993", "Si -1.074 -0.485 0.599", "O -1.799 -0.947 -0.806", "Si -2.666 -0.160 -1.966", "O -1.739 1.042 0.788", "Si -1.231 2.598 0.812", "O -0.104 -2.441 0.421", "O 0.495 0.109 0.510", "O 1.636 -0.743 0.193", "O 3.561 1.139 -0.013", "O 2.543 -1.183 2.695", "O 1.393 -0.549 -2.502", "H -1.424 -2.064 2.133", "H -2.840 -1.100 -3.097", "H -3.998 0.239 -1.451", "H -1.943 1.048 -2.434", "H -0.329 2.858 1.963", "H -2.433 3.458 0.947", "H -0.524 2.963 -0.441", "H -0.376 -2.855 -0.412", "H 0.813 -2.022 0.253", "H 3.480 1.490 -0.911", "H 2.853 0.444 0.048", "H 2.232 -1.009 1.765", "H 2.768 -0.308 3.044", "H 0.858 0.250 -2.612", "H 1.515 -0.632 -1.519"], "the products' complex": ["O -0.750 -0.216 -0.508", "Si 0.297 0.753 0.166", "O 1.854 0.343 -0.158", "Si 2.828 -0.788 -0.847", "O 0.123 2.331 -0.231", "Si 0.985 3.684 -0.606", "O -0.342 -2.860 -0.170", "O 0.154 0.852 1.847", "O 0.362 -0.470 2.422", "O -2.149 -1.221 2.873", "O -0.648 -0.542 -3.165", "O -3.168 -0.518 0.469", "H -0.488 -1.882 -0.282", "H 2.216 -1.317 -2.090", "H 4.120 -0.140 -1.170", "H 3.062 -1.907 0.098", "H 2.021 3.938 0.426", "H 1.641 3.520 -1.926", "H 0.041 4.824 -0.656", "H -0.100 -2.959 0.762", "H -0.579 -0.753 2.624", "H -2.609 -0.983 2.023", "H -2.575 -0.677 3.553", "H -0.684 -0.415 -2.177", "H 0.219 -0.946 -3.321", "H -3.568 -1.263 -0.005", "H -2.263 -0.389 0.046"], "saddle 4": ["O -1.088 -0.030 -1.866", "Si -0.741 0.447 -0.322", "O -1.581 -0.235 0.932", "Si -1.554 -1.594 1.854", "O -1.644 1.875 -0.386", "Si -2.683 2.580 0.661", "O 0.476 -1.243 -0.152", "O 0.675 1.312 0.025", "O 1.950 0.615 0.208", "O 2.045 0.469 2.874", "O 2.750 0.372 -2.322", "O 0.998 -1.644 -2.810", "H -0.514 -0.694 -2.293", "H -0.312 -1.691 2.659", "H -2.706 -1.488 2.785", "H -1.720 -2.824 1.042", "H -2.104 2.706 2.024", "H -3.962 1.829 0.764", "H -2.985 3.942 0.152", "H 0.675 -1.673 -1.013", "H 1.328 -0.672 0.065", "H 2.029 0.531 1.876", "H 1.410 -0.233 3.081", "H 3.703 0.200 -2.343", "H 2.524 0.501 -1.351", "H 1.291 -2.370 -3.380", "H 1.741 -0.987 -2.764"]}, "run_times": ["search by a learned potential (OrbMol-v2) plus a model of solvation (27 atoms): 662 s on 32 vCPUs (Intel Xeon).", "convergence of saddles, with the descents to their ends, by B3LYP-D4 in C-PCM water, in PySCF, 6 runs (27 atoms): 488 to 1,585 s each on 8 vCPUs (AMD EPYC, Intel Xeon).", "relaxation of the lowest candidates by B3LYP-D4 in C-PCM water, in PySCF, 6 runs (16 to 27 atoms): 158 to 1,158 s each on 8 vCPUs (AMD EPYC, Intel Xeon).", "vibrations by B3LYP-D4 in C-PCM water, in PySCF, 8 runs (27 atoms): 454 to 1,064 s each on 32 vCPUs (AMD EPYC, Intel Xeon).", "def2-TZVPD single points in PySCF, in four functionals in SMD water, and in ωB97M-V also in C-PCM and a vacuum, 15 runs (3 to 27 atoms): 18 to 1,650 s each on 4 vCPUs (AMD EPYC, Intel Xeon).", "search by a learned potential (OrbMol-v2) plus a model of solvation, 3 runs (12 to 16 atoms): 106 to 329 s each on 16 vCPUs (AMD EPYC).", "relaxation of the lowest candidates by B3LYP-D4 in C-PCM water, in PySCF, 4 runs (3 to 15 atoms): 17 to 315 s each on 4 vCPUs (AMD EPYC, Intel Xeon).", "vibrations by B3LYP-D4 in C-PCM water, in PySCF, 2 runs (15 to 16 atoms): 145 to 197 s each on 16 vCPUs (AMD EPYC).", "vibrations by B3LYP-D4 in C-PCM water, in PySCF, 3 runs (3 to 12 atoms): 7 to 170 s each on 4 vCPUs (AMD EPYC).", "search by a learned potential (OrbMol-v2) plus a model of solvation, 2 runs (3 to 4 atoms): 10 to 60 s each on 4 vCPUs (AMD EPYC)."]}